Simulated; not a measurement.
{"formula": "C7H7AgO3S", "space_group": "P2_1/c", "property": "point defect", "of": {"defect": "H vacancy", "site_is_one_of": [["H", "4e", 0.1639, 0.0837, 0.59], ["H", "4e", 0.2794, 0.5627, 0.3169], ["H", "4e", 0.2911, 0.1701, 0.0609], ["H", "4e", 0.4073, 0.6874, 0.785], ["H", "4e", 0.4255, 0.1736, 0.7778], ["H", "4e", 0.4384, 0.117, 0.9828], ["H", "4e", 0.4966, 0.1546, 0.4018]]}, "method": {"name": "r²SCAN+rVV10 supercell at one k-point, searched from several starting structures in PBEsol, corrected for its size, and set against HSE06's band edges", "program": "VASP 6.6.1, with our DFT code for the band edges and the permittivity, and pydefect 0.10.1 for the correction"}, "notes": ["Only the nearest neighbours are listed, so longer bonds may be left out.", "The remaining notes are on the crystal's structure and ground state.", "r²SCAN+rVV10 puts Cu's and Ag's filled d levels too high, so such a compound's gap is typically 0.6 to 1.1 eV too narrow, and can close."], "structure": {"cell": {"a": 15.261, "b": 5.862, "c": 8.46, "beta": 94.48}, "sites": [["Ag", "4e", 0.0354, 0.1243, 0.2983], ["H", "4e", 0.1639, 0.0837, 0.59], ["H", "4e", 0.2794, 0.5627, 0.3169], ["H", "4e", 0.2911, 0.1701, 0.0609], ["H", "4e", 0.4073, 0.6874, 0.785], ["H", "4e", 0.4255, 0.1736, 0.7778], ["H", "4e", 0.4384, 0.117, 0.9828], ["H", "4e", 0.4966, 0.1546, 0.4018], ["C", "4e", 0.2145, 0.6926, 0.956], ["C", "4e", 0.217, 0.0236, 0.5233], ["C", "4e", 0.283, 0.7299, 0.3712], ["C", "4e", 0.2894, 0.1623, 0.5064], ["C", "4e", 0.3543, 0.6283, 0.8531], ["C", "4e", 0.3585, 0.09, 0.4199], ["C", "4e", 0.434, 0.2461, 0.3951], ["O", "4e", 0.0456, 0.7154, 0.9791], ["O", "4e", 0.1154, 0.0193, 0.8388], ["O", "4e", 0.1385, 0.5081, 0.6283], ["S", "4e", 0.1226, 0.6304, 0.4782]], "relaxed_in": "r²SCAN+rVV10", "starting_structure": "a measured one from the Crystallography Open Database"}, "values": {"stable_charges": null, "transition_levels": null, "formation_energy_with_fermi_level_at_valence_band_top_eV": null, "formation_energy_with_fermi_level_in_mid_gap_eV": null}, "ground_state": {"method": "r²SCAN+rVV10", "program": "our DFT code", "energy_above_hull_meV_per_atom": 230, "magnetic_order": "none"}, "notes_on_the_results": {"notes": ["Charges from +3 to −3 were calculated, in a supercell of 152 atoms whose images lie 10.3 Å apart. There, at one mean-value k-point, away from Γ, VASP relaxed 16 defect structures with PBEsol, and then, with r²SCAN+rVV10, the best at each charge that the defect held. A relaxation stops, often at its first step in the second functional, once it is predicted to gain under 4 meV more in the first or 8 meV in the second, and that gain is counted. One that runs out of steps may have up to 50 meV left. The size correction (after Kumagai and Oba) uses a static permittivity of 4.0 to 4.9 by axis. Of the seven sites that H has, only three were calculated.", "The band edges are HSE06's, by our DFT code, 4.7 eV apart. Aligned by the mean electrostatic potential, HSE06's valence-band top lies 0.88 eV below r²SCAN+rVV10's, and its conduction-band bottom 0.53 eV above r²SCAN+rVV10's, whose gap is 3.32 eV with the supercell's settings. Unless it is said below, a deep level stays put while those edges move, so its depth changes by that edge's shift.", "The defect's levels aren't settled, since at a charge of +2, +1, 0 and −2 a run didn't finish or didn't settle, and at a charge of −3 the whole cell rearranged. Started from the same rearrangement, the perfect supercell gains nothing that matters in PBEsol, so the rearrangement is the defect's own, and reaches too far for this cell.", "The study goes on without counting those runs of the defect, so none of the numbers below is settled. That leaves no calculated state at a charge of +2, 0, −2 and −3, though one there may be stable. It may lie far lower, so any formation energy below may be far too high, and any charge beyond those that were calculated is a guess. The perfect crystal itself may gain by the distortion that one of the defect's states sets off. As the Fermi level rises through the gap, the defect's charge goes from +1 to −1. (+1/−1) isn't settled: at a charge of 0, a state that holds its hole may be missing. Whatever that state's energy, the charges +1 and −1 cross 1.38 eV above the valence-band top and 3.35 eV below the conduction-band bottom, so the acceptor level is at least that deep. The charge of +1 may not be stable at all, since the state at a charge of 0 may lie lower.", "At a charge of +1, one Ag atom nearby moves 1.3 Å towards the site, and then has 1 C at 2.02 Å and 3 O at 2.05 to 2.16 Å. At a charge of −1, one Ag atom nearby moves 1.5 Å towards the site, and then has 1 C at 2.06 Å and 1 O at 2.13 Å.", "Formation energy, not settled: 2.02 eV with the Fermi level in mid-gap (1.62 eV at the valence-band top and −0.34 eV at the conduction-band bottom), with a chemical potential, counted from the element at 0 K, of −0.32 eV for H, in equilibrium with elemental C and solid CH₄ from the Materials Project. By these energies the crystal can't form from H₂ and O₂ at 1000 K and 1 bar (−0.71 eV for H and −1.10 eV for O), so, of the growths that its competing phases allow, the one that needs the least of those gases is taken, whether or not it is the best. Where the energy is below zero, the defect would form until it had moved the Fermi level. These energies put the crystal 230 meV per atom above its competing phases of other formulas, so it is taken as level with them, which narrows the chemical potentials' range or fixes them.", "At a charge of +2, +1, 0, −2 and −3 at least one starting structure didn't settle, or rearranged the whole cell, and is left out. It didn't settle on every site, so a lower one may have been missed.", "These further numbers aren't settled. A state at a charge of −3 isn't counted, since the whole cell rearranged. If it is counted, then by r²SCAN+rVV10's own states, at +1, −1 and −3, (−1/−3) lies 0.09 eV below the conduction-band bottom. With a calculated band mass of 5.5 free-electron masses, a hydrogen-like model would bind the hole at a charge of 0 by roughly 4 eV, though it doesn't hold for so tight an orbit.", "The remaining notes are on the crystal's structure and ground state.", "Its volume ends 5% smaller than in the measured structure from which it began. The calculation leaves out thermal and zero-point expansion."], "on_the_method": {"known_error": "This sort of defect wasn't checked systematically, but donors' levels deeper than 0.1 eV were 0.4 eV from measured ones on average, and anion vacancies' 0.6 eV; formation energies were 0.5 eV off for Schottky and Frenkel pairs, nearly all in halides, and a like calculation of neutral oxygen vacancies was 0.8 eV off."}}, "run_times": {"this_property": ["Our DFT code, r²SCAN single point, 2 runs (76 atoms): 12 s (18 k-points) and 27 s (60 k-points) on 16 vCPUs (AMD EPYC).", "Our DFT code, r²SCAN single point with band energies, 3 runs (76 atoms): from 16 s (18 k-points, bands at 10 k-points) to 20 s (30 k-points, bands at 4 k-points) on 16 vCPUs, summing to 55 s.", "Our DFT code, HSE06 single point with band energies (76 atoms, 8 k-points, bands at 1 k-point): 2.5 min on 32 vCPUs (Intel Xeon).", "Our DFT code, r²SCAN DFPT Γ-point phonons, permittivity and Born charges with their ground state (76 atoms, 18 k-points, further k-points of its own for the field's response): 9.3 min on 16 vCPUs (Intel Xeon).", "pydefect, finite-size charge corrections, 12 runs: 2 to 4 s each on 4 vCPUs, summing to 37 s.", "Its runs, timed or not, include those on the perfect crystal, and any on an element, but not those behind its hull of competing phases."]}}